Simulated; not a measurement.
{"formula": "Ag2PbCdF8", "space_group": "I-4m2", "property": "relaxed structure and formation energy", "method": {"name": "r²SCAN", "program": "dft", "known_error": "On oxides and halides in our tests, it missed measured formation enthalpies by 0.07 eV per atom and volumes by 1% on average. Its competing phases and elements may have used any of our builds. Put on one zero, their energies agreed within 0.13 meV per atom in nine of ten, but about one magnetic run in fifty ended in another state."}, "notes": ["A learned potential took the relaxation's first steps, and DFT finished it. No distortion of lower symmetry was looked for, except any that an order of spins or orbitals brings, so the crystal may be unstable against one.", "The values with spin–orbit coupling rest on a further run, with no atom moved. All the others leave it out. In our tests on four compounds of Pb, formation energies lay 0.12 eV per atom below measured enthalpies on average without the coupling, and 0.03 below with it.", "The hull is built from a list of measured and predicted phases of these elements, in the same method. Most of those were relaxed by a learned potential and then loosely by DFT, which in a few left the potential's cell as it was.", "In our tests the cohesive energies of 22 transition metals missed by 0.4 eV per atom on average, and a compound carries its elements' errors in proportion.", "Without spin–orbit coupling, which lowers free atoms of Tl, Pb, Bi and Po, the cohesive energy is too high.", "A label such as Ag1 counts that element's sites, in the structure's order.", "The formation energy is relative to fcc Ag, fcc Pb, hcp Cd and F₂ molecules.", "Our list of phases has no other structure of this formula, so none was compared.", "r²SCAN puts Cu's and Ag's filled d levels too high, so such a compound's gap is typically 1 to 2 eV too narrow, and can close."], "values": {"formation_energy_eV_per_atom": -1.88, "energy_above_hull_meV_per_atom": 58, "cohesive_energy_eV_per_atom": 3.27, "band_gap_eV": 0.0, "states_at_fermi_level_per_eV_per_atom": null, "unenhanced_sommerfeld_coefficient_mJ_per_K2_per_mol_of_atoms": null, "density_g_per_cm3": 6.89, "volume_Å3_per_atom": 13.81, "magnetic_order": "none", "formation_energy_with_spin_orbit_eV_per_atom": -1.852, "band_gap_with_spin_orbit_eV": 0.0, "states_at_fermi_level_with_spin_orbit_per_eV_per_atom": null, "dimensions_of_bonding": 3, "is_polar": false, "nearest_neighbours_Å": {"Pb–F": 2.22, "Cd–F": 2.36, "Ag–F": 2.47}, "neighbours": {"Ag1": "8 F at 2.49 Å [AgF₈ cube]", "Ag2": "8 F at 2.47 Å [AgF₈ cube]", "Pb": "8 F at 2.22 Å [PbF₈ cube]", "Cd": "8 F at 2.36 Å [CdF₈ cube]", "F": "1 Pb at 2.22 Å, 1 Cd at 2.36 Å and 2 Ag at 2.47 and 2.49 Å"}, "shortest_distances_of_other_pairs_Å": {"Ag–Ag": 3.86, "Ag–Pb": 3.86, "Ag–Cd": 3.86, "Pb–Cd": 3.86}, "lowest_mixture_of_other_formulas": [{"formula": "AgCdF4", "space_group": "I4/mcm", "share_of_atoms": 0.5, "formation_energy_eV_per_atom": -1.915, "structure_is_by_analogy": true}, {"formula": "AgPbF4", "space_group": "I4/mcm", "share_of_atoms": 0.5, "formation_energy_eV_per_atom": -1.962, "structure_is_from": "Alexandria"}], "energy_above_that_mixture_meV_per_atom": 58}, "structure": {"cell": {"a": 5.569, "c": 10.686}, "sites": [["Ag", "2a", 0, 0, 0], ["Ag", "2c", 0, 0.5, 0.25], ["Pb", "2b", 0, 0, 0.5], ["Cd", "2d", 0, 0.5, 0.75], ["F", "16j", 0.2217, 0.2383, 0.6205]], "relaxed_in": "r²SCAN", "before_relaxation": {"source": "a calculated one from the Alexandria database", "space_group": "I-4m2", "cell": {"a": 5.652, "c": 10.961}, "sites": [["Ag", "2a", 0, 0, 0], ["Ag", "2c", 0, 0.5, 0.25], ["Pb", "2b", 0, 0, 0.5], ["Cd", "2d", 0, 0.5, 0.75], ["F", "16j", 0.2261, 0.2409, 0.6214]]}}, "notes_on_the_results": {"notes": ["Through its 8 F, each Ag shares edges with 4 Ag, 4 Pb and 4 Cd. Through its 8 F, Pb shares edges with 8 Ag and 4 Cd. Through its 8 F, Cd shares edges with 8 Ag and 4 Pb.", "No lower state came from starting with parallel or opposed spins.", "Any gap is under 0.05 eV, as the valence and conduction bands touch or nearly do.", "With spin–orbit coupling any gap is at most 0.01 eV.", "No value is given for the states at the Fermi level or the Sommerfeld coefficient, since the states vary too steeply with energy there for an average to describe them."]}, "run_times": {"relaxation_and_ground_state": ["The learned potential PET-MAD, first guess at the structure, which DFT may not use (12 atoms): 10 s on 4 vCPUs (AMD EPYC).", "r²SCAN single point, 6 runs (12 atoms): from 13 s (147 k-points, light settings) to 29 s (147 k-points, spin-polarised, light settings) on 4 vCPUs (Intel Xeon), summing to 2.2 min.", "r²SCAN single point, 4 runs (24 atoms, 64 k-points, spin-polarised, light settings): 14 to 29 s each on 16 vCPUs (Intel Xeon), summing to 86 s.", "r²SCAN relaxation, 2 runs (12 atoms): 14 s (600 k-points, 2 steps) and 21 s (245 k-points, 7 steps) on 16 vCPUs (Intel Xeon).", "r²SCAN single point with band energies, 2 runs (12 atoms, 245 k-points): 15 s (bands at 130 k-points) and 57 s (bands at 402 k-points) on 16 vCPUs (Intel Xeon).", "r²SCAN single point with band energies (12 atoms, 245 k-points, bands at 17 k-points): 26 s on 4 vCPUs (Intel Xeon).", "r²SCAN single point with density of states (12 atoms, 147 k-points, 1,176-point k-mesh for the density of states): 18 s on 16 vCPUs (Intel Xeon).", "r²SCAN+SOC single point with density of states (12 atoms, 147 k-points, 1,176-point k-mesh for the density of states): 1.7 min on 16 vCPUs (Intel Xeon).", "r²SCAN+SOC single point with band energies (12 atoms, 147 k-points, bands at 12 k-points): 15 s on 16 vCPUs (Intel Xeon).", "Together these used 99 vCPU-minutes."]}}